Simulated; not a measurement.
{"formula": "U2ClF6", "space_group": "C2/m", "property": "Bader charges", "method": {"name": "r²SCAN+U (U = 1 eV on uranium), with Bader's analysis of the density", "program": "our DFT code", "known_error": "In our tests on over 100 crystals, our DFT code's and VASP's mean charges of an element differed by 0.01 e in the median, and by about 0.3 e at most, in perchlorates, where our DFT code's match a calculation with all the electrons."}, "notes": ["A Bader charge is not an oxidation state: in a salt it's usually smaller, and in an alloy it also counts how the atoms share the space.", "Our own script averages the atoms' charges, and gives any maximum of the density on a bond between two like atoms of a non-metal or metalloid to those atoms.", "The values leave out spin–orbit coupling.", "The remaining notes are on the crystal's structure and ground state.", "The ground state's moments on uranium are the spins alone, without the orbital moments that spin–orbit coupling brings. The real moments on uranium, and their order, may be quite different, or they may vanish.", "An order of f orbitals can distort a crystal far more here than it really does.", "In our tests on UO₂, CeO₂ and CeF₃, the gap in r²SCAN+U was about 1 to 3 eV too narrow (against the measured gaps in Chen and Kaltsoyannis, J. Phys. Chem. C 126, 11426, 2022; Lukens et al., Chemical Science, 2023; and Itoh et al., Journal of Luminescence, 2009).", "r²SCAN+U can choose the wrong magnetic order, or give one to a crystal that really has none."], "caution": "The crystal's structure or ground state is in some doubt; see the notes after the results.", "values": {"mean_charges_e": {"U": 2.66, "Cl": -0.66, "F": -0.78}, "mean_basin_volumes_Å3": {"U": 17.2, "Cl": 29.1, "F": 13.4}}, "structure": {"cell": {"a": 8.323, "b": 9.424, "c": 4.189, "beta": 118.75}, "sites": [["U", "4g", 0, 0.2912, 0], ["Cl", "2a", 0, 0, 0], ["F", "4i", 0.3355, 0, 0.8045], ["F", "8j", 0.1671, 0.2828, 0.6715]], "relaxed_in": "r²SCAN+U (U = 1 eV on uranium)", "starting_structure": "a calculated one from the Alexandria database"}, "ground_state": {"method": "r²SCAN+U", "program": "our DFT code", "energy_above_hull_meV_per_atom": 28, "magnetic_order": "ferromagnetic", "kind_of_order_is_decided_in_this_method": false}, "notes_on_the_results": {"notes": ["The remaining notes are on the crystal's structure and ground state.", "The crystal's relaxation began in space group Immm with 9 atoms in the primitive cell, and didn't keep that symmetry.", "The magnetic order is undecided, since the lowest states are too close to rank with confidence."]}, "run_times": {"this_property": ["Our DFT code, r²SCAN+U single point with Bader charges (9 atoms, 720 k-points, spin-polarised): 2.1 min on 16 vCPUs (Intel Xeon)."]}}